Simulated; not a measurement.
{"formula": "Tl5AsS4Cl2", "space_group": "Amm2", "property": "Bader charges", "method": {"name": "r²SCAN+rVV10, with Bader's analysis of the density", "program": "our DFT code", "known_error": "In our tests on over 100 crystals, our DFT code's and VASP's mean charges of an element differed by 0.01 e in the median, and by about 0.3 e at most, in perchlorates, where our DFT code's match a calculation with all the electrons."}, "notes": ["A Bader charge is not an oxidation state: in a salt it's usually smaller, and in an alloy it also counts how the atoms share the space.", "Our own script averages the atoms' charges, and gives any maximum of the density on a bond between two like atoms of a non-metal or metalloid to those atoms.", "The values leave out spin–orbit coupling.", "The remaining notes are on the crystal's structure and ground state.", "Without spin–orbit coupling, the gap in r²SCAN+rVV10 of a halide of Tl or Pb is typically about 10% too narrow."], "caution": "The crystal's structure or ground state is in some doubt; see the notes after the results.", "structure": {"cell": {"a": 9.625, "b": 9.601, "c": 7.545}, "sites": [["Tl", "2a", 0, 0, 0], ["Tl", "8f", 0.256, 0.184, 0.4121], ["As", "2b", 0.5, 0, 0.8588], ["S", "4c", 0.3125, 0, 0.0223], ["S", "4e", 0.5, 0.1874, 0.6984], ["Cl", "4d", 0, 0.197, 0.6921]], "relaxed_in": "r²SCAN+rVV10", "starting_structure": "a calculated one from the Alexandria database"}, "values": {"mean_charges_e": {"Tl": 0.65, "As": 1.19, "S": -0.76, "Cl": -0.72}, "mean_basin_volumes_Å3": {"Tl": 30.8, "As": 14.3, "S": 28.9, "Cl": 31.1}}, "ground_state": {"method": "r²SCAN+rVV10", "program": "our DFT code", "energy_above_hull_meV_per_atom": 42, "magnetic_order": "none"}, "notes_on_the_results": {"notes": ["The remaining notes are on the crystal's structure and ground state.", "The crystal's relaxation moved far from the starting structure."]}, "run_times": {"this_property": ["Our DFT code, r²SCAN+rVV10 single point with Bader charges (12 atoms, 108 k-points): 48 s on 4 vCPUs (Intel Xeon)."]}}